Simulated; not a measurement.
{"formula": "Sr2ScPt4Si3", "space_group": "P-4m2", "property": "Bader charges", "method": {"name": "r²SCAN, with Bader's analysis of the density", "program": "our DFT code", "known_error": "In our tests on over 100 crystals, our DFT code's and VASP's mean charges of an element differed by 0.01 e in the median, and by about 0.3 e at most, in perchlorates, where our DFT code's match a calculation with all the electrons."}, "notes": ["Sites are numbered by element in the order of the structure's list, and are given only where an element's atoms differ by 0.05 e or more.", "A Bader charge is not an oxidation state: in a salt it's usually smaller, and in an alloy it also counts how the atoms share the space.", "Our own script averages the atoms' charges, and gives any maximum of the density on a bond between two like atoms of a non-metal or metalloid to those atoms.", "Electrons between the atoms, as in an electride, count as an atom's unless the density has a maximum there.", "The values leave out spin–orbit coupling."], "values": {"mean_charges_e": {"Sr": 1.39, "Sc": 1.56, "Pt": -1.48, "Si": 0.52}, "charges_of_unlike_sites_e": {"Pt1": -1.2, "Pt2": -1.24, "Pt3": -1.73, "Si1": -0.07, "Si2": 0.81}, "mean_basin_volumes_Å3": {"Sr": 17.1, "Sc": 11.1, "Pt": 25.6, "Si": 14.9}}, "structure": {"cell": {"a": 4.294, "c": 10.447}, "sites": [["Sr", "2g", 0, 0.5, 0.2596], ["Sc", "1a", 0, 0, 0], ["Pt", "1c", 0.5, 0.5, 0.5], ["Pt", "1d", 0, 0, 0.5], ["Pt", "2g", 0, 0.5, 0.8526], ["Si", "1b", 0.5, 0.5, 0], ["Si", "2g", 0, 0.5, 0.6198]], "relaxed_in": "r²SCAN", "starting_structure": "a calculated one from the Alexandria database"}, "ground_state": {"method": "r²SCAN", "program": "our DFT code", "energy_above_hull_meV_per_atom": 117, "magnetic_order": "none"}, "run_times": {"this_property": ["Our DFT code, r²SCAN single point with Bader charges (10 atoms, 432 k-points): 1.7 min on 4 vCPUs (Intel Xeon)."]}}